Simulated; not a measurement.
{"formula": "K2UBrCl6", "space_group": "P1", "property": "refractive index and optical absorption", "method": {"name": "r²SCAN+U by independent particles, moved to HSE06's gap, without excitons, local fields, phonons or spin–orbit coupling", "program": "dft", "known_error": "We have no test on magnets, and in our tests on 54 other crystals with direct gaps over 1.2 eV, it missed the refractive index measured below the gap by 3% on average."}, "notes": ["Spin–orbit coupling, which is left out, splits a partly filled f shell, and may change the gap and this spectrum markedly.", "The onsets share the error of HSE06's gap. We have no test on such magnets, and in our tests on four magnetic dioxides of actinides HSE06 missed the measured gap by 0.3 eV on average.", "Coordinates of k are in the reciprocal axes of the conventional cell.", "The remaining notes are on the crystal's structure and ground state.", "The ground state's moments on uranium are the spins alone, without the orbital moments that spin–orbit coupling brings. The real moments on uranium, and their order, may be quite different, or they may vanish.", "In our tests on UO₂, CeO₂ and CeF₃, the gap in r²SCAN+U was about 1 to 3 eV too narrow (against the measured gaps in Chen and Kaltsoyannis, J. Phys. Chem. C 126, 11426, 2022; Lukens et al., Chemical Science, 2023; and Itoh et al., Journal of Luminescence, 2009).", "With spin–orbit coupling a gap in r²SCAN+U is usually too narrow, so it needn't be nearer the real one than the gap without.", "r²SCAN+U can choose the wrong magnetic order, or give one to a crystal that really has none."], "caution": "Some of these results are doubtful; see the notes after them.", "values": {"refractive_index_at_long_wavelengths": 1.72, "electronic_permittivity": 2.97, "refractive_index_at_589_nm": 1.78, "refractive_index_at_589_nm_by_polarisation": {"at 52° from c": 1.54, "at 33° from a": 1.68, "at 39° from c": 2.11}, "birefringence_at_long_wavelengths": 0.059, "birefringence_at_589_nm": 0.571, "abbe_number": null, "onset_of_direct_absorption_at_1_per_μm_eV": 1.88, "onset_above_band_gap_eV": 0.05, "onset_of_direct_absorption_at_10_per_μm_eV": 2.2, "direct_absorption_at_589_nm_per_μm": 2.7, "efficiency_of_an_ideal_solar_cell_0.5_μm_thick_by_direct_absorption_percent": 21.0}, "structure": {"cell": {"a": 6.029, "b": 7.571, "c": 8.259, "alpha": 97.47, "beta": 101, "gamma": 96.8}, "sites": [["K", "1a", 0, 0, 0], ["K", "1a", 0.363, 0.2244, 0.6041], ["U", "1a", 0.0684, 0.6493, 0.4173], ["Br", "1a", 0.511, 0.1237, 0.9556], ["Cl", "1a", 0.2302, 0.402, 0.2602], ["Cl", "1a", 0.3235, 0.8896, 0.3194], ["Cl", "1a", 0.3807, 0.6546, 0.6701], ["Cl", "1a", 0.7663, 0.6536, 0.1639], ["Cl", "1a", 0.8363, 0.4026, 0.5243], ["Cl", "1a", 0.9202, 0.9032, 0.5835]], "relaxed_in": "r²SCAN+U (U = 1 eV on uranium)", "starting_structure": "a calculated one from the Alexandria database"}, "ground_state": {"method": "r²SCAN+U", "program": "dft", "energy_above_hull_meV_per_atom": 55, "magnetic_order": "ferromagnetic", "kind_of_order_is_decided_in_this_method": false}, "notes_on_the_results": {"notes": ["Every transition is moved up by 0.95 eV, which makes the least direct gap 1.88 eV, as in HSE06. The band gap in HSE06 is 1.83 eV, and without phonons nothing is absorbed between the two.", "The transition across r²SCAN+U's least direct gap, at the zone-boundary point k = (0, 0.5, 0), is weak: its Kane energy 2|p|²/m is 0.03 eV, as a mean over polarisations. No transition at that point up to 3.0 eV higher has a mean Kane energy of 1 eV.", "Some polarisation reaches 1 per μm at 1.88 eV, and at 2.13 eV all of them do, a spread of 0.25 eV. The first polarisation lies at 49° from c and the last nearly perpendicular to the ac plane, 40° apart.", "Up to 9 eV, the mean ε₂, smoothed by 0.1 eV, has 6 peaks, of which the lowest in energy and the most prominent are 0.93 at 2.0 eV, 1.9 at 4.3 eV, 3.4 at 6.0 eV and 2.8 at 8.1 eV.", "Light of 589 nm lies above the direct gap, so the index there is the real part of a complex one, which we haven't tested and which can change fast with the wavelength. The mean index doesn't rise from 656 nm to 486, where it is 2.06 and 1.63, so it has no Abbe number.", "The mean indices, the absorption, its onsets and the efficiency are from n and k averaged over the three principal polarisations, whose permittivities are the eigenvalues of the complex tensor. The electronic permittivity is the mean of those eigenvalues in the static limit, and so needn't be the mean index squared. At 589 nm the three polarisations have indices of 1.58, 1.65 and 2.10, and coefficients 4πk/λ of 3.8, 2.2 and 2.2 per μm. The principal polarisations aren't all linear here, so their indices differ from those of linear ones, which give the birefringence. The onsets that are given for single polarisations are for linear ones, which needn't be these. Where the polarisations differ much, a real film or powder can be far from their mean, depending on its grains' size and orientation.", "Sunlight (AM1.5G) offers 18.7 mA/cm² above the band gap of 1.83 eV, of which a film 500 nm thick on a mirror, with no reflection at its front, absorbs 14.9. With only the radiative loss of a perfect absorber with that gap, a film's efficiency would be 21.0%. That is as uncertain as the absorption near the edge.", "The shift exceeds the gap that it corrects, so the strength of the absorption near the edge is uncertain. Where that absorption is strong, the index is uncertain too, even at long wavelengths. In a magnet one shift for all transitions is crude, and those within an ion's own shell, which colour many such crystals, are missing. With uranium, spin–orbit coupling could lower the edge by anything from almost nothing to about 1.2 eV, and no value from this spectrum is corrected for that. If p, d or f levels of uranium form a band edge, spin–orbit coupling mixes them, which can brighten a weak or forbidden transition, though not one that parity forbids, and can shrink the spread between polarisations. r²SCAN+U misplaces the f levels of uranium, so the transitions from or to them are unreliable.", "The remaining notes are on the crystal's structure and ground state.", "The magnetic order is undecided, since the lowest states are too close to rank with confidence."]}, "run_times": {"this_property": ["HSE06 single point with band energies, 2 runs (10 atoms, 24 k-points, bands at 5 k-points, spin-polarised): 6.5 to 15 min each on 16 vCPUs (Intel Xeon).", "PBEsol+U single point, 2 runs (10 atoms, 12 k-points, spin-polarised): 27 to 32 s each on 4 vCPUs (Intel Xeon).", "PBEsol+U search for the lowest filling of the orbitals (10 atoms, 12 k-points, spin-polarised, light settings): 4.0 min on 4 vCPUs (Intel Xeon).", "r²SCAN+U single point with independent-particle optics, 2 runs (10 atoms, 120 k-points, spin-polarised): 1.8 min (1 k-point for the optics, 30 empty bands) and 11 min (74 empty bands, k·p interpolation between the k-points) on 16 vCPUs (Intel Xeon).", "Together these used 9.3 vCPU-hours."]}}